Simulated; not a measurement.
{"material": "amorphous SiO₂/largely crystalline HfO₂ with an oxide layer of 50% Cs and 50% Te", "family": "dipole layers between amorphous silica and largely crystalline hafnia", "design": {"dopant": "Te", "codopant": "Cs", "share": 50}, "added_cations_1e14_per_cm2": {"Cs": 3.63, "Te": 3.63}, "method": "Learned potentials made this structure. NEP89 quenched the two films, and PET-MAD relaxed them, and then, with every mass set to 25 u, melted the middle of the stack at 5000 K, held it at 3200 K for 4.5 ps, cooled it to 1400 K in 9 ps and then to 100 K, and relaxed it. r²SCAN at 500 eV (PAW, Γ point, dipole correction) then relaxed it for up to 12 steps, towards 0.12 eV/Å. Atoms tagged 0 stayed where the potentials put them, and those tagged 2 moved as one body. The undoped stacks' and crystalline oxides' values were calculated beforehand in the DFT code, with the same PAW files. A threshold shift is the vacuum step of a blank, which is the same stack with a layer of HfO₂, less this stack's.", "check_against_measurements": "This method missed its check: for six elements, differences between mean shifts were 0.32 V off, where 0.25 was allowed and predicting no change gives 0.44. That supports a large change's direction, and not its size. The other quantities are unchecked. No measured shift was compared for Cs. No measured shift was compared for Te.", "limits": "There is no silicon channel, gate metal or fixed charge, and the layer was put at the interface by hand. The potentials have no explicit long-range electrostatics. PET-MAD's energies favour large dipoles more than r²SCAN's do, so it probably exaggerates differences between layers. The slab's free faces can set its gap. The melt's height is fixed by an assumed volume for each oxide, which the added thickness mostly repeats.", "note": "This is one small glass. Its step scatters from glass to glass by 0.6 to 1.2 V, depending on the layer, so only the mean of many is a prediction. A state's shares are as the DFT code divides it among the atoms, and another division would give other shares.", "zero_of_the_shifts": "The blank only adds HfO₂ to HfO₂, which should shift nothing, yet its vacuum step lies 0.26 ± 0.05 V from that of the stack with no layer, for an unknown cause. So the zero of these shifts is unsure by about that much, and those from the blank were mostly more negative than the measured ones.", "threshold_shift_of_all_cells_V": {"mean": -1.445, "standard_error": 0.093, "cells": 127, "mean_from_the_stack_with_no_layer": -1.183}, "r2SCAN": {"vacuum_step_hafnia_less_silica_eV": -0.642, "slab_gap_eV": 3.725, "highest_filled_state_shares": {"O": 0.94, "Si": 0.04, "Hf": 0.01, "Te": 0.0, "Cs": 0.01}, "lowest_empty_state_shares": {"O": 0.47, "Si": 0.02, "Hf": 0.03, "Te": 0.47, "Cs": 0.01}, "threshold_shift_V": -0.858, "largest_force_left_eV_per_angstrom": 0.098, "dopants": {"Cs": {"effective_coordination_number": 8.36, "oxygen_bond_angstrom": 3.192, "share_of_its_oxygens_on_Si": 0.48, "share_of_its_oxygens_on_Hf": 0.52}, "Te": {"effective_coordination_number": 3.59, "oxygen_bond_angstrom": 1.957, "share_of_its_oxygens_on_Si": 0.27, "share_of_its_oxygens_on_Hf": 0.6}}, "Si_O_Si_bridges": 45, "oxygens_on_one_Si": 6, "O_O_bonds": 0}, "structure_from_the_learned_potentials": {"cell_angstrom": [10.5, 10.5, 30.0], "elements": "O Si O O O O Si O O O Si O O O Si O O Si O Si O Si O O O Si O Si Si O Si Si O O O O Si O O O O O Si O O O O O Si Si Si Si O O O O O O O O Si O O Si Si Si O O Si O Si O O Hf O Hf Hf Hf Hf O Hf O Hf Hf O O Hf O Hf O Hf O Hf O O Hf O O O Hf O Hf O O O O O O O O O O Hf O O O O O O O O O O O Hf Hf Hf O Hf O O Hf O O O O Hf O Hf O Hf O O O Te O O O O Cs O Cs O O Cs O Te Te Cs O Te O", "tags": "010100001001101001000101011101000010001111011110110101011011111010010011112211221221121212112222111112212221122121222111122212211112121112222121111111111111111111", "positions_angstrom": [[2.121, 7.28, 5.188], [6.447, 8.4, 9.922], [10.264, 1.556, 7.923], [2.818, 1.261, 14.504], [2.691, 8.242, 7.678], [8.355, 8.876, 6.743], [4.831, 10.38, 6.072], [0.05, 10.174, 5.962], [4.618, 3.006, 13.448], [6.27, 8.581, 8.311], [0.687, 0.964, 6.7], [2.676, 9.365, 11.214], [1.447, 2.552, 9.838], [10.127, 7.461, 5.559], [1.484, 8.285, 11.184], [0.096, 8.623, 7.975], [5.405, 4.219, 6.338], [5.867, 5.351, 10.094], [1.073, 3.748, 7.528], [0.381, 2.865, 8.682], [3.674, 9.359, 5.494], [8.512, 3.78, 10.635], [3.021, 3.514, 5.665], [7.973, 8.697, 10.411], [0.8, 4.905, 5.204], [6.884, 5.469, 15.11], [6.86, 4.331, 16.184], [3.578, 1.751, 13.178], [0.868, 6.426, 5.772], [4.923, 4.813, 11.355], [1.425, 3.586, 5.953], [3.498, 0.993, 8.295], [4.831, 1.484, 5.598], [4.603, 10.494, 7.664], [8.184, 2.367, 11.414], [6.742, 6.724, 6.581], [9.913, 8.779, 6.513], [4.023, 2.496, 7.897], [3.595, 0.804, 9.87], [1.726, 4.78, 11.284], [9.125, 1.757, 14.196], [8.925, 4.981, 11.645], [6.857, 8.356, 6.825], [6.179, 6.898, 10.494], [1.924, 7.27, 12.366], [9.619, 3.602, 9.442], [7.122, 4.334, 9.979], [1.055, 6.288, 7.391], [1.763, 5.683, 12.628], [9.24, 5.817, 12.974], [1.317, 7.613, 8.281], [8.923, 8.751, 11.751], [0.813, 2.128, 5.55], [0.021, 8.95, 11.345], [2.126, 0.716, 7.442], [4.343, 0.508, 12.409], [2.643, 2.369, 12.037], [6.137, 9.443, 5.829], [5.719, 5.355, 13.884], [1.486, 7.383, 9.846], [4.018, 10.252, 11.003], [0.138, 2.995, 12.214], [3.14, 5.209, 13.386], [5.452, 5.758, 6.951], [4.634, 4.577, 12.968], [3.242, 7.932, 6.16], [4.287, 6.706, 6.345], [5.317, 9.352, 10.638], [4.372, 2.923, 6.354], [5.309, 5.519, 8.558], [1.458, 3.171, 11.34], [8.929, 7.372, 12.616], [9.838, 9.894, 19.118], [7.91, 5.77, 19.268], [2.642, 3.352, 22.791], [4.392, 4.766, 23.277], [5.856, 8.441, 17.306], [9.676, 3.169, 20.543], [4.392, 10.013, 23.29], [6.146, 5.878, 22.996], [6.325, 8.359, 20.712], [9.641, 3.348, 22.795], [0.892, 4.764, 23.277], [2.479, 8.418, 20.715], [4.141, 7.416, 16.937], [2.642, 0.626, 22.994], [9.6, 8.766, 20.663], [4.391, 8.639, 24.762], [0.807, 0.739, 19.174], [7.888, 3.391, 24.749], [4.37, 0.189, 19.137], [0.794, 1.948, 20.95], [9.643, 2.097, 24.378], [2.641, 8.6, 22.807], [4.388, 3.394, 24.747], [0.893, 10.012, 23.29], [6.76, 7.0, 15.745], [8.086, 7.279, 20.552], [10.144, 2.252, 18.764], [0.996, 5.716, 19.219], [6.324, 4.473, 19.214], [7.894, 4.764, 23.28], [0.892, 6.198, 24.807], [7.838, 9.685, 21.251], [4.392, 0.955, 24.807], [6.139, 3.354, 22.792], [6.14, 8.601, 22.807], [0.922, 4.542, 21.118], [2.374, 4.262, 19.014], [0.893, 0.954, 24.808], [0.895, 3.392, 24.747], [0.609, 7.33, 20.432], [2.642, 7.345, 24.386], [4.331, 4.275, 21.032], [7.898, 6.198, 24.81], [9.642, 0.621, 22.999], [6.144, 0.626, 22.996], [2.794, 6.936, 19.311], [9.664, 4.791, 19.101], [5.4, 1.795, 19.589], [0.974, 9.77, 21.157], [9.643, 5.876, 22.992], [9.64, 8.597, 22.805], [4.392, 6.199, 24.806], [6.402, 3.08, 20.704], [7.891, 10.011, 23.292], [6.142, 2.102, 24.377], [6.109, 9.469, 19.117], [2.455, 3.126, 20.656], [8.036, 2.058, 20.593], [2.446, 9.437, 18.899], [2.643, 2.102, 24.376], [4.261, 9.647, 21.007], [2.641, 5.878, 22.991], [7.967, 4.606, 21.118], [1.138, 6.469, 17.357], [2.34, 8.038, 17.337], [7.892, 0.953, 24.812], [9.644, 7.344, 24.386], [0.892, 8.639, 24.762], [6.144, 7.347, 24.388], [4.706, 6.95, 20.938], [7.887, 8.638, 24.763], [6.142, 6.992, 18.841], [8.954, 7.936, 16.202], [0.101, 9.021, 16.529], [2.794, 1.505, 19.46], [2.483, 9.138, 15.587], [8.809, 7.034, 17.849], [10.35, 3.799, 16.033], [8.412, 9.978, 12.645], [4.729, 8.301, 13.816], [8.338, 5.435, 14.254], [7.666, 9.25, 16.61], [4.126, 3.128, 16.642], [1.392, 0.924, 17.038], [9.494, 1.308, 12.479], [1.207, 0.007, 15.431], [7.691, 1.51, 17.353], [0.328, 5.594, 13.422], [4.541, 5.715, 19.471], [4.723, 10.128, 17.23]]}, "structure_after_r2SCAN": {"cell_angstrom": [10.5, 10.5, 30.0], "elements": "O Si O O O O Si O O O Si O O O Si O O Si O Si O Si O O O Si O Si Si O Si Si O O O O Si O O O O O Si O O O O O Si Si Si Si O O O O O O O O Si O O Si Si Si O O Si O Si O O Hf O Hf Hf Hf Hf O Hf O Hf Hf O O Hf O Hf O Hf O Hf O O Hf O O O Hf O Hf O O O O O O O O O O Hf O O O O O O O O O O O Hf Hf Hf O Hf O O Hf O O O O Hf O Hf O Hf O O O Te O O O O Cs O Cs O O Cs O Te Te Cs O Te O", "tags": "010100001001101001000101011101000010001111011110110101011011111010010011112211221221121212112222111112212221122121222111122212211112121112222121111111111111111111", "positions_angstrom": [[2.121, 7.28, 5.188], [6.528, 8.414, 9.903], [10.264, 1.556, 7.923], [3.022, 1.327, 14.409], [2.691, 8.242, 7.678], [8.355, 8.876, 6.743], [4.831, 10.38, 6.072], [0.05, 10.174, 5.962], [4.799, 3.036, 13.351], [6.27, 8.581, 8.311], [0.687, 0.964, 6.7], [2.761, 9.395, 11.177], [1.442, 2.544, 9.837], [10.127, 7.461, 5.559], [1.582, 8.306, 11.17], [0.096, 8.623, 7.975], [5.405, 4.219, 6.338], [5.907, 5.383, 10.074], [1.073, 3.748, 7.528], [0.381, 2.865, 8.682], [3.674, 9.359, 5.494], [8.558, 3.834, 10.595], [3.021, 3.514, 5.665], [8.065, 8.711, 10.353], [0.8, 4.905, 5.204], [7.111, 5.458, 14.972], [7.074, 4.363, 16.084], [3.756, 1.806, 13.068], [0.868, 6.426, 5.772], [4.964, 4.865, 11.319], [1.425, 3.586, 5.953], [3.498, 0.993, 8.295], [4.831, 1.484, 5.598], [4.603, 10.494, 7.664], [8.251, 2.468, 11.444], [6.742, 6.724, 6.581], [9.913, 8.779, 6.513], [4.023, 2.496, 7.897], [3.639, 0.828, 9.86], [1.845, 4.797, 11.229], [9.217, 1.728, 14.134], [9.11, 5.069, 11.477], [6.857, 8.356, 6.825], [6.262, 6.917, 10.472], [2.096, 7.292, 12.316], [9.616, 3.606, 9.382], [7.16, 4.372, 9.963], [1.055, 6.288, 7.391], [1.914, 5.71, 12.568], [9.386, 5.838, 12.854], [1.317, 7.613, 8.281], [9.013, 8.778, 11.703], [0.813, 2.128, 5.55], [0.123, 8.979, 11.353], [2.126, 0.716, 7.442], [4.487, 0.541, 12.331], [2.781, 2.411, 11.961], [6.137, 9.443, 5.829], [5.876, 5.379, 13.808], [1.512, 7.391, 9.84], [4.106, 10.267, 10.961], [0.276, 3.017, 12.264], [3.256, 5.202, 13.361], [5.452, 5.758, 6.951], [4.759, 4.617, 12.932], [3.242, 7.932, 6.16], [4.287, 6.706, 6.345], [5.404, 9.371, 10.607], [4.372, 2.923, 6.354], [5.309, 5.519, 8.558], [1.551, 3.193, 11.323], [8.998, 7.393, 12.56], [10.393, 9.76, 18.794], [8.447, 5.663, 18.966], [3.194, 3.24, 22.474], [4.944, 4.654, 22.96], [6.381, 8.382, 17.004], [10.21, 3.07, 20.235], [4.944, 9.901, 22.974], [6.698, 5.766, 22.68], [6.867, 8.261, 20.403], [10.192, 3.236, 22.478], [1.444, 4.651, 22.96], [3.014, 8.311, 20.404], [4.643, 7.397, 16.642], [3.193, 0.514, 22.678], [10.142, 8.652, 20.35], [4.942, 8.527, 24.445], [1.325, 0.635, 18.902], [8.44, 3.278, 24.433], [4.899, 0.09, 18.836], [1.327, 1.855, 20.65], [10.194, 1.985, 24.062], [3.193, 8.488, 22.49], [4.94, 3.282, 24.431], [1.445, 9.899, 22.974], [7.136, 7.014, 15.493], [8.631, 7.178, 20.228], [10.635, 2.13, 18.477], [1.534, 5.609, 18.91], [6.856, 4.383, 18.946], [8.446, 4.652, 22.963], [1.443, 6.086, 24.491], [8.384, 9.577, 20.929], [4.944, 0.843, 24.49], [6.691, 3.241, 22.476], [6.691, 8.489, 22.49], [1.47, 4.447, 20.806], [2.87, 4.125, 18.689], [1.444, 0.841, 24.492], [1.446, 3.28, 24.431], [1.147, 7.229, 20.12], [3.194, 7.232, 24.069], [4.856, 4.18, 20.696], [8.449, 6.085, 24.494], [10.194, 0.508, 22.682], [6.696, 0.514, 22.68], [3.331, 6.814, 19.031], [10.2, 4.687, 18.783], [5.916, 1.693, 19.324], [1.519, 9.671, 20.84], [10.195, 5.764, 22.676], [10.192, 8.485, 22.489], [4.944, 6.087, 24.489], [6.939, 2.974, 20.41], [8.442, 9.899, 22.976], [6.694, 1.989, 24.061], [6.631, 9.378, 18.819], [2.995, 3.027, 20.342], [8.567, 1.962, 20.31], [3.004, 9.328, 18.589], [3.195, 1.99, 24.059], [4.809, 9.527, 20.697], [3.192, 5.766, 22.675], [8.521, 4.509, 20.809], [1.692, 6.346, 17.04], [2.834, 7.955, 17.024], [8.444, 0.84, 24.495], [10.195, 7.232, 24.069], [1.444, 8.527, 24.445], [6.696, 7.235, 24.071], [5.296, 6.806, 20.617], [8.439, 8.526, 24.447], [6.686, 6.895, 18.513], [9.503, 7.851, 15.947], [0.648, 8.845, 16.268], [3.324, 1.393, 19.164], [2.981, 9.135, 15.293], [9.372, 6.91, 17.547], [10.833, 3.711, 15.769], [8.475, 10.007, 12.573], [5.283, 8.387, 13.613], [8.513, 5.304, 14.078], [8.25, 9.17, 16.377], [4.56, 2.973, 16.492], [1.828, 0.8, 16.792], [9.57, 1.344, 12.413], [1.649, -0.064, 15.178], [8.153, 1.45, 17.064], [0.464, 5.661, 13.323], [5.106, 5.611, 19.13], [5.302, 10.112, 16.913]]}, "run_times": ["melt and quench of 2 cells with the learned potential PET-MAD, 64 runs (162 atoms): 2,031 to 5,428 s each on 4 vCPUs (AMD EPYC, Intel Xeon).", "r²SCAN relaxation, 127 runs (162 atoms): 138 to 1,164 s each on 16 vCPUs (AMD EPYC, Intel Xeon).", "HSE06 single point, 4 runs (162 atoms): 661 to 1,314 s each on 16 vCPUs (AMD EPYC, Intel Xeon)."]}